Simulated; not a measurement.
{"formula": "GaN", "space_group": "P6_3mc", "property": "a calculation that gave no result", "of": {"calculation": "a search for hops in a learned potential", "settings": {"ion": "N", "by": "interstitial"}}, "method": {"name": "a search for hops in a learned potential, for the crystal as relaxed in r²SCAN", "program": "UPET 0.3.1, and the DFT code"}, "notes": ["The remaining notes are on the crystal's structure and ground state.", "The gap in r²SCAN is typically 20 to 30% too narrow, by our tests."], "structure": {"cell": {"a": 3.183, "c": 5.183}, "sites": [["Ga", "2b", "1/3", "2/3", 0], ["N", "2b", "1/3", "2/3", 0.3769]], "relaxed_in": "r²SCAN", "starting_structure": "a calculated one from the Materials Project"}, "ground_state": {"method": "r²SCAN", "program": "dft", "energy_above_hull_meV_per_atom": 0, "magnetic_order": "none"}, "notes_on_the_results": {"notes": ["No barrier is given for interstitial N, since the search in the learned potential failed to reach the saddle of a hop that may decide the barrier, and a second search, in PET-OMat, gave no sound path either. So DFT had no sound path to calculate. The search ran in the learned potential PET-MAD, in a supercell of 72 atoms that repeats every 9.5 Å, with the crystal's lattice held. The interstitial and its saddles were then relaxed again in a cell of 216 atoms (14.1 Å), whose energies are given. The potential has no notion of charge. The interstitial can rest in several forms. Form A is at (0.24, 0.47, 0.44), with 2 Ga at 1.91 Å and 1 N at 1.27 Å. Form B, which is as low, is at (0.15, 0.58, 0.30), with 2 Ga at 1.90 Å and 1 N at 1.27 Å. Energies are counted from the interstitial's lowest form. The interstitial's lowest hops are one from form A to form A, of 0.63 Å, with its saddle at 0.71 eV; one from form B to form B, of 0.64 Å, at 0.71 eV; one from form A to form B, of 0.64 Å, at 0.72 eV; one from form B to form B, of 3.05 Å, at 2.30 eV; one from form B to form B, of 3.64 Å, at 2.38 eV. Of 40 candidate hops, 27 were followed to a saddle. As the potential relaxes them, without DFT, the hops that it followed to a saddle cross the crystal in all three directions at 2.30 eV, which is at best an upper limit. That figure doesn't count as a value. Halfway along, and roughly relaxed by the potential in the smaller cell, one hop whose saddle wasn't reached lies at 1.19 eV. The search broke down there, so that is no result. Every barrier, place, length and energy here, but the perfect crystal's, comes from structures that the learned potential relaxed and DFT didn't. Fixed settings of the search for hops, unless a run says otherwise: BFGS relaxes the defect's forms to 0.015 eV/Å or for 150 steps, whichever comes first. A band starts with 5 to 9 images between its ends, and has springs of 1 eV/Å² and the improved tangent. FIRE moves it to 0.3 eV/Å or for 25 steps, and then, with its top image climbing and looser limits for the others, to 0.04 eV/Å or for 80 steps. A band that passes a resting place is split there. A top image that hasn't settled is then moved on its own, by BFGS. A hop is given up if its ends relax to other places, if over 0.12 eV/Å is left on its top image, or if an atom jumps over 2.2 Å between images. In a larger cell BFGS relaxes each form and saddle to 0.01 eV/Å or for 110 steps, with a saddle kept from moving along its band. Any band still running 120 minutes into the search is stopped, and so is any relaxation at 180 minutes. Within one search, any second potential only recalculates the energies, with no atom moved, and its figures aren't given here."]}, "run_times": {"this_calculation": ["The learned potential PET-MAD, relaxations and nudged elastic bands for an interstitial's hops (73 atoms, at least 27 paths, minima and saddles relaxed again with 217 atoms): 72 min on 16 vCPUs (AMD EPYC).", "The learned potential PET-OMat, relaxations and nudged elastic bands for an interstitial's hops (73 atoms, at least 32 paths, minima and saddles relaxed again with 217 atoms): 51 min on 16 vCPUs (AMD EPYC).", "Together these used 33 vCPU-hours."]}}